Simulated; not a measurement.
{"material": "amorphous Si₁₁Se₈₁Te₈", "family": "infrared chalcogenide glasses", "design": {"base": "Se", "second": "Te", "second_percent": 8, "third": "Si", "third_percent": 11, "fourth": null, "fourth_percent": 0}, "nominal_atomic_percent": {"Se": 81.0, "Si": 11.0, "Te": 8.0}, "method": "One cell of this glass, which learned potentials quenched from the melt and DFT then relaxed. One cell's values scatter about the glass's. The melts were cooled under a load, which was chosen to bring six trial glasses near their measured densities. So fast a quench leaves more disorder than a real glass has, and the composition may really crystallise or unmix. VASP then calculated the cells in r²SCAN+rVV10 at one k-point, without spin. A cell counts as relaxed if no force is over 0.15 eV/Å. A learned potential proposes how the ions follow a strain or a field, and directions in which it slides are pinned. That can leave one cell's modulus a fifth too high. The moduli are Voigt's averages, an upper bound. Neighbours are counted within 0.4 Å of the sum of their covalent radii but not across four-membered rings, and their means are over the atoms. The mean bond length averages each kind of bond's median. The formation energy is from the elements' crystals and molecules, whose runs had their own cutoff and k-meshes, with no correction. The electrons' responses are plain r²SCAN's. The spectrum is of independent electrons on a finer mesh, with the empty bands raised by HSE06's shift. Tauc's line is fitted where α is 100,000 to 400,000 per cm. The index is at 1550 nm, from that spectrum alone. The index leaves out the defects' absorption, below the Tauc gap or under 0.25 eV in r²SCAN. A nearly gapless cell's index can be a fifth from the others'.", "check_against_measurements": {"summary": "Against measurements on chalcogenide films and glasses, this method's mean error, and its root-mean-square error in a change, were: density 3% low and 4% (32 cases, and 1 with no value); Young's modulus 14% low and 20% (32 cases); index 7% high and 11% (18 cases); dielectric constant κ 4% high and 24% (8 cases, and 2 with no value); Tauc gap 22% low and 29% (27 cases). Over amorphous materials of all sorts, they were 1% high and 2% for 50 bond lengths, and 1% high and 13% for 53 coordination numbers. Between like materials the Tauc gap did no better than predicting no change. There were too few cases to judge dielectric constant κ. No formation energy or thermal conductivity was compared.", "properties": {"density": {"bar": "met", "least_change_taken_as_resolved": "10%"}, "Young's modulus": {"bar": "missed, with an error in a change of 20%, against a bar of 13% and 44% for predicting no change", "least_change_taken_as_resolved": "22%"}, "refractive index": {"bar": "missed, with an error in a change of 11%, against a bar of 3.5% and 22% for predicting no change", "least_change_taken_as_resolved": "13%"}, "mean bond length": {"bar": "missed, with an error in a change of 2.7% among films, against a bar of 2% and 22% for predicting no change", "least_change_taken_as_resolved": "4%"}, "mean coordination number": {"bar": "missed, with an error in a change of 13% (15% among films), against a bar of 10% and 69% for predicting no change", "least_change_taken_as_resolved": "17%"}}, "failed": {"Tauc gap, between like materials": "an error in a change of 29%, against a bar of 9% and 24% for predicting no change"}}, "atoms_in_the_cell": {"Se": 81, "Si": 11, "Te": 8}, "density_g_per_cm3": 4.091, "youngs_modulus_gpa": 13.535, "mean_coordination": 2.24, "mean_bond_length_angstrom": 2.369, "formation_energy_ev_per_atom": -0.073, "bulk_modulus_gpa": 11.39, "shear_modulus_gpa": 5.198, "failures": [], "structure_from_the_learned_potential": {"cubic_cell_side_angstrom": 14.587, "positions_angstrom": {"Se": [[3.932, 0.474, 6.267], [11.642, 8.821, 13.456], [11.059, 4.723, 7.034], [7.869, 3.951, 0.863], [5.94, 11.224, 6.024], [2.47, 10.589, 5.087], [2.312, 3.689, 8.416], [0.257, 14.156, 11.204], [10.918, 8.107, 8.435], [4.479, 6.067, 3.706], [8.756, 13.726, 6.729], [9.697, 5.556, 2.975], [13.024, 3.419, 7.151], [12.904, 0.072, 4.109], [9.551, 10.443, 4.904], [3.375, 3.322, 10.456], [12.67, 9.322, 7.335], [7.733, 9.486, 11.327], [0.061, 10.079, 12.581], [9.107, 10.807, 8.314], [12.043, 6.938, 12.145], [8.571, 13.11, 11.137], [13.179, 2.676, 12.077], [12.048, 11.737, 10.37], [12.392, 0.296, 0.659], [10.507, 5.265, 12.78], [5.447, 0.791, 10.837], [2.36, 0.618, 13.514], [8.113, 0.945, 13.517], [5.323, 1.06, 1.495], [0.356, 11.806, 8.272], [9.889, 11.711, 1.25], [7.852, 10.876, 0.294], [7.202, 7.591, 2.001], [2.291, 10.755, 12.616], [7.312, 4.513, 11.476], [13.608, 12.836, 0.845], [2.259, 6.654, 11.296], [11.83, 0.822, 11.466], [7.416, 0.41, 5.258], [3.45, 9.124, 13.859], [11.918, 3.665, 13.781], [4.913, 3.323, 13.443], [3.447, 6.094, 5.837], [10.354, 2.363, 4.592], [1.985, 6.629, 1.111], [11.217, 8.818, 2.542], [14.341, 8.794, 10.604], [1.413, 10.425, 1.746], [11.303, 6.987, 3.962], [11.059, 3.646, 2.799], [3.857, 2.457, 4.884], [1.755, 13.801, 3.142], [7.745, 6.072, 6.478], [5.95, 10.413, 3.774], [13.52, 1.547, 2.288], [0.03, 7.796, 4.42], [12.747, 14.501, 7.925], [3.345, 7.807, 2.58], [11.125, 1.113, 9.277], [0.611, 4.033, 4.189], [4.556, 9.858, 10.087], [9.493, 12.374, 3.403], [0.038, 4.897, 6.267], [6.011, 3.288, 4.687], [12.891, 8.735, 0.878], [0.393, 3.676, 0.654], [5.247, 12.809, 13.163], [0.856, 1.85, 8.304], [4.894, 12.132, 2.584], [7.719, 2.464, 8.244], [8.785, 0.926, 3.471], [11.868, 6.059, 8.868], [6.097, 5.998, 10.03], [5.581, 11.912, 9.204], [13.503, 11.274, 4.359], [1.975, 4.455, 12.003], [2.382, 2.95, 1.777], [8.189, 8.611, 0.086], [2.45, 13.372, 10.454], [4.219, 7.595, 12.229]], "Si": [[13.428, 10.353, 9.191], [8.187, 11.55, 6.339], [6.816, 14.147, 12.177], [14.126, 13.049, 3.097], [6.593, 2.264, 0.015], [3.838, 14.259, 12.028], [7.629, 11.333, 10.008], [3.659, 1.96, 0.206], [0.656, 9.864, 3.86], [13.628, 13.166, 9.542], [2.719, 11.735, 3.147]], "Te": [[2.873, 9.116, 8.41], [5.982, 5.758, 0.748], [9.094, 3.937, 9.778], [1.419, 0.536, 6.102], [14.463, 5.838, 2.378], [4.939, 7.689, 7.181], [7.783, 7.783, 9.28], [6.193, 4.291, 7.111]]}}, "structure_relaxed_by_dft": {"cubic_cell_side_angstrom": 14.637, "positions_angstrom": {"Se": [[4.248, 0.626, 6.413], [11.585, 8.656, 13.545], [11.028, 4.746, 6.965], [7.989, 3.883, 0.862], [5.933, 11.112, 5.931], [2.506, 10.409, 4.944], [2.528, 3.864, 8.465], [0.272, 14.189, 11.21], [10.962, 8.148, 8.426], [4.383, 6.08, 3.655], [8.469, 13.856, 6.416], [9.5, 5.52, 3.187], [13.021, 3.497, 7.006], [13.156, 0.117, 4.359], [9.635, 10.462, 4.908], [3.481, 3.499, 10.558], [12.839, 9.206, 7.365], [7.59, 9.739, 11.306], [0.011, 10.041, 12.646], [9.078, 10.982, 8.254], [12.121, 6.769, 12.302], [8.513, 13.306, 10.988], [13.258, 2.571, 12.195], [12.125, 11.737, 10.289], [12.307, 0.33, 0.987], [10.607, 5.094, 13.021], [5.41, 0.866, 10.904], [2.356, 0.624, 13.591], [8.124, 0.88, 13.579], [5.354, 1.021, 1.498], [0.449, 11.789, 8.294], [10.086, 11.648, 1.235], [7.903, 11.078, 0.385], [7.162, 7.678, 1.926], [2.208, 10.836, 12.66], [7.461, 4.849, 11.722], [13.659, 12.996, 0.994], [2.422, 6.851, 11.365], [11.939, 0.686, 11.593], [7.189, 0.098, 4.636], [3.402, 9.283, 13.965], [12.038, 3.478, 13.97], [4.962, 3.309, 13.526], [3.249, 6.152, 5.719], [10.176, 2.138, 4.5], [1.908, 6.547, 1.025], [11.002, 8.758, 2.521], [14.4, 8.775, 10.653], [1.254, 10.509, 1.663], [11.095, 7.011, 4.068], [10.983, 3.674, 2.981], [4.215, 2.636, 5.03], [1.863, 13.757, 3.238], [8.173, 6.195, 6.88], [5.961, 10.279, 3.703], [13.569, 1.593, 2.499], [14.472, 7.814, 4.241], [12.891, 0.01, 8.019], [3.263, 7.777, 2.443], [11.171, 0.942, 9.41], [0.759, 4.122, 4.243], [4.419, 10.121, 10.005], [9.778, 12.384, 3.393], [0.027, 4.991, 6.253], [6.352, 3.491, 4.885], [12.777, 8.634, 0.948], [0.413, 3.573, 0.632], [5.24, 12.85, 13.129], [1.064, 2.016, 8.362], [4.908, 11.968, 2.449], [7.594, 2.481, 8.546], [8.854, 0.707, 3.108], [11.595, 6.003, 8.935], [6.2, 6.108, 10.18], [5.512, 12.09, 9.054], [13.565, 11.298, 4.44], [2.056, 4.66, 12.066], [2.392, 2.889, 1.802], [7.965, 8.83, 14.585], [2.463, 13.501, 10.436], [4.332, 7.806, 12.38]], "Si": [[13.554, 10.327, 9.198], [8.16, 11.589, 6.231], [6.8, 14.231, 12.182], [14.259, 13.109, 3.241], [6.642, 2.243, 0.038], [3.819, 14.344, 12.067], [7.552, 11.507, 9.914], [3.695, 1.941, 0.226], [0.588, 9.865, 3.775], [13.742, 13.154, 9.524], [2.725, 11.654, 3.067]], "Te": [[2.928, 9.133, 8.308], [6.109, 5.767, 0.694], [9.113, 3.653, 10.155], [1.735, 0.693, 6.229], [14.473, 5.742, 2.337], [4.906, 7.573, 7.071], [7.724, 7.963, 9.238], [6.385, 4.557, 7.297]]}}, "run_times": ["melt and quench on a learned NEP in LAMMPS, and an anneal on PET-MAD-S 1.6, 6 runs (100 atoms): 1,040 to 2,005 s each on 4 vCPUs (AMD EPYC).", "r²SCAN+rVV10 relaxation in VASP, 6 runs (100 atoms): 556 to 3,634 s each on 16 vCPUs (AMD EPYC).", "r²SCAN response to a field in VASP, 4 runs (100 atoms): 1,322 to 3,243 s each on 16 vCPUs (AMD EPYC, Intel Xeon).", "r²SCAN+rVV10 force constants in VASP, 4 runs (100 atoms): 543 to 1,061 s each on 16 vCPUs (AMD EPYC).", "r²SCAN+rVV10 elastic constants in VASP, 6 runs (100 atoms): 719 to 1,521 s each on 16 vCPUs (AMD EPYC).", "HSE06 levels in VASP, 4 runs (100 atoms): 163 to 266 s each on 16 vCPUs (AMD EPYC).", "r²SCAN optical spectrum in VASP, 4 runs (100 atoms): 504 to 692 s each on 16 vCPUs (AMD EPYC, Intel Xeon)."]}